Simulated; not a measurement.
{"formula": "Ag2GaAl", "space_group": "Pmm2", "property": "plasma frequency and Fermi velocity", "method": {"name": "r²SCAN", "program": "The DFT code and BoltzTraP2 26.3.1", "known_error": "In our tests on 28 metals, its plasma frequencies missed the measured ones by 13% in the median and were mostly too high, most of all in the magnets Fe and FeSn, at 1.7 and 2.6 times the measured."}, "notes": ["BoltzTraP2 interpolated the bands from 1243 irreducible k-points. The sums over the Fermi surface are at 300 K, without spin–orbit coupling. The plasma frequency is Drude's, unscreened. All electrons are taken to have one mean free path λ, which isn't calculated. Correlations that make electrons heavier are left out."], "structure": {"cell": {"a": 2.912, "b": 4.768, "c": 4.779}, "sites": [["Ag", "1a", 0, 0, 0], ["Ag", "1d", 0.5, 0.5, 0.2003], ["Ga", "1b", 0, 0.5, 0.6923], ["Al", "1c", 0.5, 0, 0.5049]], "relaxed_in": "r²SCAN", "starting_structure": "a calculated one from the Alexandria database"}, "values": {"plasma_frequency_eV": 6.74, "rms_fermi_velocity_1e5_m_per_s": 10.9, "resistivity_times_mean_free_path_1e-16_ohm_m2": 12.2, "lowest_plasma_frequency_eV": 6.32, "highest_plasma_frequency_eV": 7.34, "resistivity_times_mean_free_path_along_best_axis_1e-16_ohm_m2": 10.8, "resistivity_times_mean_free_path_along_worst_axis_1e-16_ohm_m2": 13.5}, "ground_state": {"method": "r²SCAN", "program": "dft", "energy_above_hull_meV_per_atom": 37, "magnetic_order": "none"}, "notes_on_the_results": {"notes": ["The plasma frequency is 7.34 eV along b, 6.53 along a and 6.32 along c, with a root mean square of 6.74. On their own k-mesh, these sums have 0.24 states per eV and atom at the Fermi level.", "The resistivity times λ is 10.8 × 10⁻¹⁶ Ω m² along b, 12.6 along a and 13.5 along c, with a harmonic mean of 12.2."]}, "run_times": {"this_property": ["r²SCAN single point with band energies, 4 runs (4 atoms, 648 k-points): from 16 s (bands at 192 k-points) to 21 s (bands at 320 k-points) on 4 vCPUs (AMD EPYC), summing to 76 s.", "r²SCAN single point with band energies (4 atoms, 648 k-points, bands at 1,243 k-points): 10 s on 16 vCPUs (AMD EPYC).", "BoltzTraP2, band interpolation and Boltzmann transport, 3 runs (4 atoms, 4 bands): from 10 s (192 irreducible k-points) to 12 s (488 irreducible k-points) on 4 vCPUs (AMD EPYC), summing to 33 s.", "Together these used 9.9 vCPU-minutes."]}}